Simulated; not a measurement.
{"series": "the reactions of one bond (at In2–O173, one of the stack's own In–O bonds) in a stack of amorphous Al₂O₃ on bixbyite In₂O₃(001), by the reagent", "what_changes": "the reagent", "about": "These values are gathered from the members' own records, and the series may have further members that aren't given here. A pair of members is compared in the methods that have both. The methods disagree on it if two put it in opposite orders, each by more than any stated margin, and it's otherwise too close to tell if one is within that margin. Signs are counted likewise. A percentage is null where the mean size is within the margin. Agreement between methods doesn't show that they're right.", "quantities": [{"quantity": "the barrier from the start, in eV", "methods_and_checks": ["Plane-wave PAW DFT, with waves that fade out about a cutoff of 510 eV and end at 561, the one k-point (¼, ¼, ¼) and 0.01 eV of Gaussian smearing. A learned potential proposed each route, and r²SCAN and HSE06 each relaxed its ends and its elastic band, unless a member's note says otherwise. The other hybrids are single points on HSE06's path, and the other functionals on r²SCAN's. Each member has its own lowest route, so the partner atoms can differ, as well as what the series changes. A route has a start and an end. Each is this route's own local minimum, with the reactants or the products side by side, and their lowest form can lie well under it. Against 10 measured activation energies of H₂'s reaction with dangling bonds and of the H's loss, with zero-point terms, HSE06 was 0.35 eV off on average (16% of their size). That missed our marks, but beat predicting no change between like cases. The others' mean misses were: HISS 0.36 eV (17%), r²SCAN 0.39 eV (18%). At the Si and Ge of a channel, its barriers counted from H₂ in the gas were on average 0.33 eV too low (21%), and its energies to free an H atom 0.48 eV too high (18%). Some of the measured barriers count from H₂ dissolved in the oxide, which could move that first error by 0.1 eV (6%) either way. Those are all in Si, SiGe, SiC or SiO₂, and no other material's, passivant's or step's energy was checked. On amorphous Al₂O₃ on bixbyite In₂O₃(001): The disorder of so small a cell leaves a built-in field of about 0.5 V/nm in the film, in HSE06, which shifts its levels with depth."], "members": [{"member": "H₂", "note": "The step is In–O + H₂ → In–H + H–O. In r²SCAN the end lies under 0.03 eV below the top, and so is hardly a minimum.", "HSE06": 1.31, "HISS": 1.38, "r²SCAN": 1.37, "r²SCAN+rVV10": 1.37, "RPBE": 1.42}, {"member": "H₂O", "note": "The step is In–O + H₂O → In–OH + H–O. In r²SCAN another route's start, with the reactants placed otherwise, lies 0.08 eV under this one's, so the barrier from there is that much higher.", "HSE06": 0.67, "HISS": 0.73, "r²SCAN": 0.65, "r²SCAN+rVV10": 0.65, "RPBE": 0.63}], "agreement": {"margin": 0.05, "all methods": {"on_each_member's_sign": {"agree": 2, "disagree": 0}, "on_each_pair's_order": {"agree": 1, "disagree": 0}}, "HISS against HSE06": {"on_each_member's_sign": {"agree": 2, "disagree": 0}, "on_each_pair's_order": {"agree": 1, "disagree": 0}, "mean_difference": 0.065, "mean_absolute_difference_as_percent_of_the_mean_size": 6.6, "mean_absolute_difference_in_changes_between_members_as_percent_of_their_mean_size": 1.6}, "r²SCAN against HSE06": {"on_each_member's_sign": {"agree": 2, "disagree": 0}, "on_each_pair's_order": {"agree": 1, "disagree": 0}, "mean_difference": 0.02, "mean_absolute_difference_as_percent_of_the_mean_size": 4.0, "mean_absolute_difference_in_changes_between_members_as_percent_of_their_mean_size": 12.5}, "r²SCAN+rVV10 against HSE06": {"on_each_member's_sign": {"agree": 2, "disagree": 0}, "on_each_pair's_order": {"agree": 1, "disagree": 0}, "mean_difference": 0.02, "mean_absolute_difference_as_percent_of_the_mean_size": 4.0, "mean_absolute_difference_in_changes_between_members_as_percent_of_their_mean_size": 12.5}, "RPBE against HSE06": {"on_each_member's_sign": {"agree": 2, "disagree": 0}, "on_each_pair's_order": {"agree": 1, "disagree": 0}, "mean_difference": 0.035, "mean_absolute_difference_as_percent_of_the_mean_size": 7.6, "mean_absolute_difference_in_changes_between_members_as_percent_of_their_mean_size": 23.4}}}, {"quantity": "the reverse barrier, in eV", "methods_and_checks": ["Plane-wave PAW DFT, with waves that fade out about a cutoff of 510 eV and end at 561, the one k-point (¼, ¼, ¼) and 0.01 eV of Gaussian smearing. A learned potential proposed each route, and r²SCAN and HSE06 each relaxed its ends and its elastic band, unless a member's note says otherwise. The other hybrids are single points on HSE06's path, and the other functionals on r²SCAN's. Each member has its own lowest route, so the partner atoms can differ, as well as what the series changes. A route has a start and an end. Each is this route's own local minimum, with the reactants or the products side by side, and their lowest form can lie well under it. Against 10 measured activation energies of H₂'s reaction with dangling bonds and of the H's loss, with zero-point terms, HSE06 was 0.35 eV off on average (16% of their size). That missed our marks, but beat predicting no change between like cases. The others' mean misses were: HISS 0.36 eV (17%), r²SCAN 0.39 eV (18%). At the Si and Ge of a channel, its barriers counted from H₂ in the gas were on average 0.33 eV too low (21%), and its energies to free an H atom 0.48 eV too high (18%). Some of the measured barriers count from H₂ dissolved in the oxide, which could move that first error by 0.1 eV (6%) either way. Those are all in Si, SiGe, SiC or SiO₂, and no other material's, passivant's or step's energy was checked. On amorphous Al₂O₃ on bixbyite In₂O₃(001): The disorder of so small a cell leaves a built-in field of about 0.5 V/nm in the film, in HSE06, which shifts its levels with depth."], "members": [{"member": "H₂", "note": "The step is In–O + H₂ → In–H + H–O. In r²SCAN the end lies under 0.03 eV below the top, and so is hardly a minimum.", "HSE06": 0.08, "HISS": 0.12, "r²SCAN": 0.02, "r²SCAN+rVV10": 0.02, "RPBE": 0.0}, {"member": "H₂O", "note": "The step is In–O + H₂O → In–OH + H–O. In r²SCAN another route's start, with the reactants placed otherwise, lies 0.08 eV under this one's, so the barrier from there is that much higher.", "HSE06": 0.27, "HISS": 0.31, "r²SCAN": 0.27, "r²SCAN+rVV10": 0.27, "RPBE": 0.28}], "agreement": {"margin": 0.05, "all methods": {"on_each_member's_sign": {"agree": 1, "disagree": 0, "too_close_to_tell": 1}, "on_each_pair's_order": {"agree": 1, "disagree": 0}}, "HISS against HSE06": {"on_each_member's_sign": {"agree": 2, "disagree": 0}, "on_each_pair's_order": {"agree": 1, "disagree": 0}, "mean_difference": 0.04, "mean_absolute_difference_as_percent_of_the_mean_size": 22.9, "mean_absolute_difference_in_changes_between_members_as_percent_of_their_mean_size": 0.0}, "r²SCAN against HSE06": {"on_each_member's_sign": {"agree": 1, "disagree": 0, "too_close_to_tell": 1}, "on_each_pair's_order": {"agree": 1, "disagree": 0}, "mean_difference": -0.03, "mean_absolute_difference_as_percent_of_the_mean_size": 17.1, "mean_absolute_difference_in_changes_between_members_as_percent_of_their_mean_size": 31.6}, "r²SCAN+rVV10 against HSE06": {"on_each_member's_sign": {"agree": 1, "disagree": 0, "too_close_to_tell": 1}, "on_each_pair's_order": {"agree": 1, "disagree": 0}, "mean_difference": -0.03, "mean_absolute_difference_as_percent_of_the_mean_size": 17.1, "mean_absolute_difference_in_changes_between_members_as_percent_of_their_mean_size": 31.6}, "RPBE against HSE06": {"on_each_member's_sign": {"agree": 1, "disagree": 0, "too_close_to_tell": 1}, "on_each_pair's_order": {"agree": 1, "disagree": 0}, "mean_difference": -0.035, "mean_absolute_difference_as_percent_of_the_mean_size": 25.7, "mean_absolute_difference_in_changes_between_members_as_percent_of_their_mean_size": 47.4}}}, {"quantity": "the reaction energy, in eV", "methods_and_checks": ["Plane-wave PAW DFT, with waves that fade out about a cutoff of 510 eV and end at 561, the one k-point (¼, ¼, ¼) and 0.01 eV of Gaussian smearing. A learned potential proposed each route, and r²SCAN and HSE06 each relaxed its ends and its elastic band, unless a member's note says otherwise. The other hybrids are single points on HSE06's path, and the other functionals on r²SCAN's. Each member has its own lowest route, so the partner atoms can differ, as well as what the series changes. A route has a start and an end. Each is this route's own local minimum, with the reactants or the products side by side, and their lowest form can lie well under it. Against 10 measured activation energies of H₂'s reaction with dangling bonds and of the H's loss, with zero-point terms, HSE06 was 0.35 eV off on average (16% of their size). That missed our marks, but beat predicting no change between like cases. The others' mean misses were: HISS 0.36 eV (17%), r²SCAN 0.39 eV (18%). At the Si and Ge of a channel, its barriers counted from H₂ in the gas were on average 0.33 eV too low (21%), and its energies to free an H atom 0.48 eV too high (18%). Some of the measured barriers count from H₂ dissolved in the oxide, which could move that first error by 0.1 eV (6%) either way. Those are all in Si, SiGe, SiC or SiO₂, and no other material's, passivant's or step's energy was checked. On amorphous Al₂O₃ on bixbyite In₂O₃(001): The disorder of so small a cell leaves a built-in field of about 0.5 V/nm in the film, in HSE06, which shifts its levels with depth."], "members": [{"member": "H₂", "note": "The step is In–O + H₂ → In–H + H–O. In r²SCAN the end lies under 0.03 eV below the top, and so is hardly a minimum.", "HSE06": 1.23, "HISS": 1.26, "r²SCAN": 1.34, "r²SCAN+rVV10": 1.35, "RPBE": 1.42}, {"member": "H₂O", "note": "The step is In–O + H₂O → In–OH + H–O. In r²SCAN another route's start, with the reactants placed otherwise, lies 0.08 eV under this one's, so the barrier from there is that much higher.", "HSE06": 0.4, "HISS": 0.42, "r²SCAN": 0.38, "r²SCAN+rVV10": 0.38, "RPBE": 0.35}], "agreement": {"margin": 0.05, "all methods": {"on_each_member's_sign": {"agree": 2, "disagree": 0}, "on_each_pair's_order": {"agree": 1, "disagree": 0}}, "HISS against HSE06": {"on_each_member's_sign": {"agree": 2, "disagree": 0}, "on_each_pair's_order": {"agree": 1, "disagree": 0}, "mean_difference": 0.025, "mean_absolute_difference_as_percent_of_the_mean_size": 3.1, "mean_absolute_difference_in_changes_between_members_as_percent_of_their_mean_size": 1.2}, "r²SCAN against HSE06": {"on_each_member's_sign": {"agree": 2, "disagree": 0}, "on_each_pair's_order": {"agree": 1, "disagree": 0}, "mean_difference": 0.045, "mean_absolute_difference_as_percent_of_the_mean_size": 8.0, "mean_absolute_difference_in_changes_between_members_as_percent_of_their_mean_size": 15.7}, "r²SCAN+rVV10 against HSE06": {"on_each_member's_sign": {"agree": 2, "disagree": 0}, "on_each_pair's_order": {"agree": 1, "disagree": 0}, "mean_difference": 0.05, "mean_absolute_difference_as_percent_of_the_mean_size": 8.6, "mean_absolute_difference_in_changes_between_members_as_percent_of_their_mean_size": 16.9}, "RPBE against HSE06": {"on_each_member's_sign": {"agree": 2, "disagree": 0}, "on_each_pair's_order": {"agree": 1, "disagree": 0}, "mean_difference": 0.07, "mean_absolute_difference_as_percent_of_the_mean_size": 14.7, "mean_absolute_difference_in_changes_between_members_as_percent_of_their_mean_size": 28.9}}}, {"quantity": "the top's height over the separated reactants, with the site neutral, any molecule in the gas and any carrier at the band edge of bixbyite In₂O₃, in eV", "methods_and_checks": ["Plane-wave PAW DFT, with waves that fade out about a cutoff of 510 eV and end at 561, the one k-point (¼, ¼, ¼) and 0.01 eV of Gaussian smearing. A learned potential proposed each route, and r²SCAN and HSE06 each relaxed its ends and its elastic band, unless a member's note says otherwise. The other hybrids are single points on HSE06's path, and the other functionals on r²SCAN's. Each member has its own lowest route, so the partner atoms can differ, as well as what the series changes. A route has a start and an end. Each is this route's own local minimum, with the reactants or the products side by side, and their lowest form can lie well under it. Against 10 measured activation energies of H₂'s reaction with dangling bonds and of the H's loss, with zero-point terms, HSE06 was 0.35 eV off on average (16% of their size). That missed our marks, but beat predicting no change between like cases. The others' mean misses were: HISS 0.36 eV (17%), r²SCAN 0.39 eV (18%). At the Si and Ge of a channel, its barriers counted from H₂ in the gas were on average 0.33 eV too low (21%), and its energies to free an H atom 0.48 eV too high (18%). Some of the measured barriers count from H₂ dissolved in the oxide, which could move that first error by 0.1 eV (6%) either way. Those are all in Si, SiGe, SiC or SiO₂, and no other material's, passivant's or step's energy was checked. On amorphous Al₂O₃ on bixbyite In₂O₃(001): The disorder of so small a cell leaves a built-in field of about 0.5 V/nm in the film, in HSE06, which shifts its levels with depth."], "members": [{"member": "H₂", "note": "The step is In–O + H₂ → In–H + H–O. In r²SCAN the end lies under 0.03 eV below the top, and so is hardly a minimum.", "HSE06": 1.94, "HISS": 1.93, "r²SCAN": 1.92, "r²SCAN+rVV10": 1.8, "RPBE": 2.46}, {"member": "H₂O", "note": "The step is In–O + H₂O → In–OH + H–O. In r²SCAN another route's start, with the reactants placed otherwise, lies 0.08 eV under this one's, so the barrier from there is that much higher.", "HSE06": 1.36, "HISS": 1.22, "r²SCAN": 1.11, "r²SCAN+rVV10": 0.85, "RPBE": 2.25}], "agreement": {"margin": 0.05, "all methods": {"on_each_member's_sign": {"agree": 2, "disagree": 0}, "on_each_pair's_order": {"agree": 1, "disagree": 0}}, "HISS against HSE06": {"on_each_member's_sign": {"agree": 2, "disagree": 0}, "on_each_pair's_order": {"agree": 1, "disagree": 0}, "mean_difference": -0.075, "mean_absolute_difference_as_percent_of_the_mean_size": 4.5, "mean_absolute_difference_in_changes_between_members_as_percent_of_their_mean_size": 22.4}, "r²SCAN against HSE06": {"on_each_member's_sign": {"agree": 2, "disagree": 0}, "on_each_pair's_order": {"agree": 1, "disagree": 0}, "mean_difference": -0.135, "mean_absolute_difference_as_percent_of_the_mean_size": 8.2, "mean_absolute_difference_in_changes_between_members_as_percent_of_their_mean_size": 39.7}, "r²SCAN+rVV10 against HSE06": {"on_each_member's_sign": {"agree": 2, "disagree": 0}, "on_each_pair's_order": {"agree": 1, "disagree": 0}, "mean_difference": -0.325, "mean_absolute_difference_as_percent_of_the_mean_size": 19.7, "mean_absolute_difference_in_changes_between_members_as_percent_of_their_mean_size": 63.8}, "RPBE against HSE06": {"on_each_member's_sign": {"agree": 2, "disagree": 0}, "on_each_pair's_order": {"agree": 1, "disagree": 0}, "mean_difference": 0.705, "mean_absolute_difference_as_percent_of_the_mean_size": 42.7, "mean_absolute_difference_in_changes_between_members_as_percent_of_their_mean_size": 63.8}}}]}